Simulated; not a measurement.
{"formula": "C7H14INaO6", "space_group": "C222_1", "property": "Bader charges", "method": {"name": "r²SCAN+rVV10, with Bader's analysis of the density", "program": "our DFT code", "known_error": "In our tests on over 100 crystals, our DFT code's and VASP's mean charges of an element differed by 0.01 e in the median, and by about 0.3 e at most, in perchlorates, where our DFT code's match a calculation with all the electrons."}, "notes": ["Sites are numbered by element in the order of the structure's list, and are given only where an element's atoms differ by 0.05 e or more.", "A Bader charge is not an oxidation state: in a salt it's usually smaller, and in an alloy it also counts how the atoms share the space.", "Our own script averages the atoms' charges, and gives any maximum of the density on a bond between two like atoms of a non-metal or metalloid to those atoms.", "The values leave out spin–orbit coupling.", "The remaining notes are on the crystal's structure and ground state.", "The gap in r²SCAN+rVV10 is typically 20 to 30% too narrow, by our tests.", "With spin–orbit coupling a gap in r²SCAN+rVV10 is usually too narrow, so it needn't be nearer the real one than the gap without."], "structure": {"cell": {"a": 6.847, "b": 11.26, "c": 15.3}, "sites": [["Na", "4b", 0, 0.2142, 0.25], ["H", "8c", -0.0127, 0.0351, 0.1209], ["H", "8c", 0.0298, 0.1918, 0.6298], ["H", "8c", 0.0421, 0.3878, 0.1011], ["H", "8c", 0.0582, 0.3921, 0.6968], ["H", "8c", 0.2214, 0.0528, 0.7408], ["H", "8c", 0.2308, 0.2566, 0.4436], ["H", "8c", 0.2405, 0.0862, 0.9465], ["C", "4b", 0, 0.6626, 0.25], ["C", "8c", 0.0885, 0.0594, 0.7806], ["C", "8c", 0.1078, 0.1719, 0.8365], ["C", "8c", 0.2316, 0.3376, 0.4039], ["O", "8c", 0.0507, 0.3512, 0.3589], ["O", "8c", 0.0848, 0.0453, 0.167], ["O", "8c", 0.1584, 0.2674, 0.7782], ["I", "4a", 0.7477, 0, 0]], "relaxed_in": "r²SCAN+rVV10", "starting_structure": "a measured one from the Crystallography Open Database"}, "values": {"mean_charges_e": {"Na": 0.89, "H": 0.2, "C": 0.57, "O": -1.17, "I": -0.66}, "charges_of_unlike_sites_e": {"H1": 0.57, "H2": 0.04, "H3": 0.58, "H4": 0.07, "H5": 0.04, "H6": 0.04, "H7": 0.04, "C1": 1.02, "C2": 0.52, "C3": 0.47, "C4": 0.5}, "mean_basin_volumes_Å3": {"Na": 8.2, "H": 5.6, "C": 6.6, "O": 15.5, "I": 53.7}}, "ground_state": {"method": "r²SCAN+rVV10", "program": "our DFT code", "energy_above_hull_meV_per_atom": 199, "magnetic_order": "none"}, "notes_on_the_results": {"notes": ["The basins leave out 5% of the cell, where the density is under 0.001 electrons per bohr³."]}, "run_times": {"this_property": ["Our DFT code, r²SCAN+rVV10 single point with Bader charges (58 atoms, 72 k-points): 44 s on 16 vCPUs (AMD EPYC)."]}}